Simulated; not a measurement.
{"material": "RhPb₂ on Si(110)", "family": "metallic compounds on silicon and germanium", "design": {"semiconductor": "Si", "face": "(110)", "contact": "RhPb2"}, "name": "RhPb₂ on Si(110)", "semiconductor": "Si", "semiconductor_face": "(110)", "contact": "RhPb2", "contact_structure": "relaxed from COD 1524519", "contact_space_group": "I4/mcm", "spin": "none, so any magnetic order is left out", "terminating_element": null, "segregated_element": null, "method": "Periodic cells of alternating semiconductor and contact, each with two interfaces and its own orientation of the contact, which takes the strain. The learned potential PET-MAD chose each cell's endings and arrangement. Our DFT code then relaxed all but the semiconductor's middle in r²SCAN (PAW, 480 eV). A barrier joins r²SCAN's Fermi level to the bulk's HSE06 band edges through the electrostatic potential in that middle, with spin–orbit coupling in the valence edge. It and the interface energy are means of the cell's two interfaces. The interface energy is against the bulk semiconductor and the strained contact, whose strain energy is the learned potential's, at the chemical potentials given, which are in the middle of any range that is left free, and against the pure element for any added atoms. That with no reservoir has each cell at the potentials that favour it least, of those that the two crystals allow. A relaxation has settled once its forces are under 0.12 eV/Å and the next step promises under 0.03 eV, or once they are under 0.35 eV/Å and two steps have gained under 0.03 eV.", "check_against_measurements": {"summary": "This method failed its comparison with measurements on such contacts. Against published barriers of 12 compound contacts on Si and Ge, half of them sputtered nitrides and most with one reading, it was 0.30 eV off (root mean square). The difference between two contacts was 0.36 eV off, which is worse than the 0.26 eV of predicting none, and had the right sign in only 7 of 18 pairs that differ by 0.2 eV or more. Three of the nitrides, including the worst miss, had an amorphous layer at the interface, which the calculation lacks, but it fails without them too. SiGe and interface energies are unchecked. So these values are this method's, and aren't known to be a real contact's.", "properties": {}}, "notes": ["every interface is clean and at 0 K; the search lets the outer 3 to 4 Å of each crystal mix, which for a reactive metal can take up most or all of the contact, as that may be only 11 Å thick", "the search is short and can miss the lowest arrangement, and the barriers have no image lowering or band bending", "the k-mesh is shifted to leave out the zone's centre, so states at a band's very edge aren't sampled; a negative barrier means that the Fermi level lies in the band, and its size is rough", "VASP supplied the band edges' small steps from the k-mesh to the true extrema, and the spin–orbit shift"], "caution": "Some of these results are doubtful; see the notes after them.", "electron_barrier_eV": 0.64, "hole_barrier_eV": 0.48, "hse06_band_gap_eV": 1.12, "interface_energy_J_per_m2": -0.18, "interface_energy_with_no_reservoir_J_per_m2": -0.05, "values_are": "means over the cells", "cells_without_a_result": 0, "barrier_standard_error_eV": 0.1, "barrier_standard_error_is": "from the 0.14 eV by which such a contact's cells usually scatter", "chemical_potentials_against_the_elements_eV": {"Si": 0.0, "Rh": -0.17, "Pb": -0.08}, "cells": [{"contact_face": "(110)", "contact_strains_percent": [6.8, -6.6], "area_angstrom2": 83.7, "formula": "Pb36Rh27Si113", "electron_barrier_eV": 0.64, "hole_barrier_eV": 0.48, "interface_energy_J_per_m2": -0.37, "k_mesh": [6, 2, 1], "largest_force_eV_per_angstrom": 0.082, "relaxation_settled": true, "thickest_mixed_layer_angstrom": 1.6, "contact_atoms": 63, "contact_atoms_over_3.6_angstrom_from_the_semiconductors": 40, "structure_from_the_learned_potential": {"lattice_angstrom": [[0.0, 5.44, 0.0], [-15.386, 0.0, 0.0], [1.888, -1.324, 43.051]], "species": ["Pb", "Pb", "Pb", "Pb", "Pb", "Pb", "Pb", "Pb", "Pb", "Rh", "Rh", "Rh", "Rh", "Rh", "Si", "Si", "Si", "Si", "Si", "Rh", "Si", "Si", "Si", "Si", "Rh", "Si", "Si", "Si", "Si", "Si", "Si", "Si", "Si", "Si", "Si", "Si", "Si", "Si", "Si", "Si", "Si", "Si", "Si", "Si", "Si", "Si", "Si", "Si", "Si", "Si", "Si", "Si", "Si", "Si", "Si", "Si", "Si", "Si", "Si", "Si", "Si", "Si", "Si", "Si", "Si", "Si", "Si", "Si", "Si", "Si", "Si", "Si", "Si", "Si", "Si", "Si", "Si", "Si", "Si", "Si", "Si", "Si", "Si", "Si", "Si", "Si", "Si", "Si", "Si", "Si", "Si", "Si", "Si", "Si", "Si", "Si", "Si", "Si", "Si", "Si", "Si", "Si", "Si", "Si", "Si", "Si", "Si", "Si", "Si", "Si", "Si", "Si", "Si", "Si", "Si", "Si", "Si", "Si", "Si", "Si", "Si", "Si", "Rh", "Si", "Si", "Rh", "Si", "Rh", "Rh", "Rh", "Si", "Si", "Si", "Si", "Rh", "Rh", "Rh", "Pb", "Pb", "Pb", "Pb", "Pb", "Pb", "Pb", "Pb", "Pb", "Pb", "Pb", "Pb", "Rh", "Rh", "Rh", "Rh", "Rh", "Rh", "Pb", "Pb", "Pb", "Pb", "Pb", "Pb", "Pb", "Pb", "Pb", "Pb", "Pb", "Pb", "Rh", "Rh", "Rh", "Rh", "Rh", "Rh", "Pb", "Pb", "Pb"], "cartesian_positions_angstrom": [[-13.828, 0.45, -15.81], [-7.085, 4.674, -15.713], [-12.014, 2.937, -15.754], [-3.651, 3.974, -15.682], [-8.732, 2.141, -15.706], [-1.848, 1.059, -15.668], [-15.326, 3.529, -14.214], [-10.43, 5.228, -13.818], [-4.939, 1.06, -13.752], [-7.853, 0.773, -13.286], [-2.733, 2.98, -13.241], [-5.93, 3.821, -13.183], [-0.225, 0.83, -13.16], [-11.394, 2.605, -13.011], [-13.075, 0.851, -12.699], [-2.078, 5.016, -12.294], [-9.321, 2.37, -11.912], [-6.842, 2.202, -11.804], [-7.835, 4.428, -11.799], [-14.032, 2.686, -11.716], [-12.332, 4.254, -11.615], [-4.354, 3.429, -11.557], [-1.095, 2.526, -11.557], [-15.197, 4.714, -11.379], [-3.426, 1.22, -11.157], [-5.766, 1.356, -9.813], [-4.134, 4.991, -9.796], [-9.618, 1.343, -9.754], [-11.625, 5.5, -9.684], [-13.467, 1.583, -9.666], [-7.712, 5.369, -9.637], [-1.807, 1.52, -9.531], [-15.317, 0.19, -9.292], [-5.764, 2.642, -7.777], [-9.641, 2.703, -7.79], [-11.515, 4.15, -7.737], [-7.686, 4.015, -7.734], [-3.882, 4.061, -7.676], [-13.409, 2.784, -7.658], [-1.922, 2.795, -7.611], [-15.345, 4.09, -7.575], [-13.428, 1.375, -5.77], [-9.607, 1.376, -5.809], [-5.793, 1.349, -5.795], [-1.934, 1.359, -5.753], [-11.514, 0.007, -5.772], [-7.702, -0.033, -5.803], [-3.871, 0.009, -5.776], [0.016, 0.04, -5.714], [-11.539, 4.08, -3.846], [-7.693, 4.08, -3.846], [-3.846, 4.08, -3.846], [0.0, 4.08, -3.846], [-9.616, 2.72, -3.846], [-5.77, 2.72, -3.846], [-1.923, 2.72, -3.846], [-13.462, 2.72, -3.846], [-9.616, 1.36, -1.923], [-5.77, 1.36, -1.923], [-1.923, 1.36, -1.923], [-13.462, 1.36, -1.923], [-7.693, 0.0, -1.923], [-3.846, 0.0, -1.923], [0.0, 0.0, -1.923], [-11.539, 0.0, -1.923], [-7.693, 4.08, 0.0], [-3.846, 4.08, 0.0], [0.0, 4.08, 0.0], [-11.539, 4.08, 0.0], [-5.77, 2.72, 0.0], [-1.923, 2.72, 0.0], [-13.462, 2.72, 0.0], [-9.616, 2.72, 0.0], [-5.77, 1.36, 1.923], [-1.923, 1.36, 1.923], [-13.462, 1.36, 1.923], [-9.616, 1.36, 1.923], [-3.846, 0.0, 1.923], [0.0, 0.0, 1.923], [-11.539, 0.0, 1.923], [-7.693, 0.0, 1.923], [-3.846, 4.08, 3.846], [0.0, 4.08, 3.846], [-11.539, 4.08, 3.846], [-7.693, 4.08, 3.846], [-1.923, 2.72, 3.846], [-13.462, 2.72, 3.846], [-9.616, 2.72, 3.846], [-5.77, 2.72, 3.846], [-1.937, 1.347, 5.751], [-13.452, 1.353, 5.762], [-9.609, 1.365, 5.79], [-5.788, 1.369, 5.794], [0.001, 0.007, 5.75], [-11.528, -0.005, 5.774], [-7.698, -0.013, 5.796], [-3.871, -0.0, 5.768], [-15.383, 4.055, 7.635], [-1.941, 2.734, 7.645], [-3.878, 4.073, 7.684], [-13.456, 2.71, 7.682], [-11.533, 4.074, 7.699], [-9.616, 2.709, 7.743], [-5.794, 2.705, 7.754], [-7.702, 4.093, 7.756], [-1.913, 1.317, 9.507], [-15.392, 5.425, 9.521], [-3.853, 0.014, 9.596], [-13.485, 1.339, 9.594], [-11.565, 5.43, 9.626], [-9.638, 1.358, 9.702], [-5.772, 1.372, 9.72], [-7.701, 5.438, 9.721], [-15.369, 4.046, 11.402], [-3.775, 3.987, 11.425], [-1.873, 2.563, 11.481], [-11.687, 4.028, 11.513], [-13.536, 2.571, 11.592], [-9.708, 2.76, 11.638], [-7.726, 4.071, 11.664], [-5.788, 2.681, 11.738], [-3.408, 0.6, 12.824], [-1.844, 4.232, 13.34], [-15.032, 5.32, 13.397], [-12.17, 5.217, 13.469], [-1.357, 1.54, 13.574], [-7.063, 5.245, 13.642], [-4.753, 4.205, 13.694], [-13.644, 1.632, 13.718], [-5.393, 1.48, 13.709], [-9.78, 1.613, 13.7], [-3.305, 2.549, 14.511], [-15.356, 3.169, 14.512], [-6.502, 3.148, 14.945], [-8.045, 1.374, 15.117], [-13.617, 4.483, 15.194], [-10.993, 0.543, 15.265], [-3.148, 5.423, 15.847], [-9.037, 4.093, 15.804], [-13.232, 1.879, 16.372], [-15.337, 5.13, 17.695], [-1.746, 2.546, 17.769], [-6.743, 0.708, 17.718], [-5.027, 3.316, 17.793], [-11.99, 4.459, 17.767], [-10.016, 1.582, 17.784], [-3.371, 0.241, 19.427], [-13.666, 2.062, 19.46], [-8.48, 3.932, 19.303], [-3.366, 2.964, 20.255], [-13.645, 4.796, 20.104], [-8.487, 1.188, 20.125], [-5.932, 4.789, 20.195], [-0.821, 1.178, 20.247], [-11.061, 3.002, 20.118], [-5.95, 2.08, 20.914], [-0.815, 3.898, 20.936], [-11.06, 0.277, 20.901], [-4.246, 4.459, 22.595], [-14.513, 0.842, 22.562], [-9.37, 2.657, 22.518], [-2.512, 1.5, 22.615], [-12.751, 3.336, 22.528], [-7.629, 5.13, 22.543], [-0.847, 3.924, 24.186], [-11.055, 0.272, 24.125], [-5.923, 2.045, 24.172], [-0.843, 1.202, 24.957], [-11.064, 2.985, 24.882], [-5.916, 4.764, 24.934], [-3.382, 2.984, 25.054], [-13.648, 4.84, 24.925], [-8.488, 1.155, 24.948], [-3.39, 0.255, 25.854], [-13.653, 2.115, 25.642], [-8.496, 3.902, 25.739]]}, "structure_relaxed_in_r2scan": {"lattice_angstrom": [[0.0, 5.44, 0.0], [-15.386, 0.0, 0.0], [1.918, -1.312, 43.047]], "species": ["Pb", "Pb", "Pb", "Pb", "Pb", "Pb", "Pb", "Pb", "Pb", "Rh", "Rh", "Rh", "Rh", "Rh", "Si", "Si", "Si", "Si", "Si", "Rh", "Si", "Si", "Si", "Si", "Rh", "Si", "Si", "Si", "Si", "Si", "Si", "Si", "Si", "Si", "Si", "Si", "Si", "Si", "Si", "Si", "Si", "Si", "Si", "Si", "Si", "Si", "Si", "Si", "Si", "Si", "Si", "Si", "Si", "Si", "Si", "Si", "Si", "Si", "Si", "Si", "Si", "Si", "Si", "Si", "Si", "Si", "Si", "Si", "Si", "Si", "Si", "Si", "Si", "Si", "Si", "Si", "Si", "Si", "Si", "Si", "Si", "Si", "Si", "Si", "Si", "Si", "Si", "Si", "Si", "Si", "Si", "Si", "Si", "Si", "Si", "Si", "Si", "Si", "Si", "Si", "Si", "Si", "Si", "Si", "Si", "Si", "Si", "Si", "Si", "Si", "Si", "Si", "Si", "Si", "Si", "Si", "Si", "Si", "Si", "Si", "Si", "Si", "Rh", "Si", "Si", "Rh", "Si", "Rh", "Rh", "Rh", "Si", "Si", "Si", "Si", "Rh", "Rh", "Rh", "Pb", "Pb", "Pb", "Pb", "Pb", "Pb", "Pb", "Pb", "Pb", "Pb", "Pb", "Pb", "Rh", "Rh", "Rh", "Rh", "Rh", "Rh", "Pb", "Pb", "Pb", "Pb", "Pb", "Pb", "Pb", "Pb", "Pb", "Pb", "Pb", "Pb", "Rh", "Rh", "Rh", "Rh", "Rh", "Rh", "Pb", "Pb", "Pb"], "cartesian_positions_angstrom": [[-13.811, 0.408, -15.822], [-7.073, 4.651, -15.7], [-12.04, 2.954, -15.725], [-3.63, 3.959, -15.657], [-8.798, 2.095, -15.708], [-1.813, 1.044, -15.649], [-15.316, 3.513, -14.201], [-10.411, 5.181, -13.766], [-4.971, 1.147, -13.842], [-7.835, 0.756, -13.27], [-2.753, 2.937, -13.21], [-5.87, 3.873, -13.15], [-0.219, 0.844, -13.144], [-11.394, 2.572, -12.966], [-13.087, 0.809, -12.669], [-2.074, 4.985, -12.295], [-9.292, 2.342, -11.916], [-6.796, 2.208, -11.81], [-7.817, 4.409, -11.795], [-14.004, 2.663, -11.695], [-12.33, 4.241, -11.558], [-4.333, 3.416, -11.517], [-1.084, 2.555, -11.543], [-15.192, 4.702, -11.381], [-3.51, 1.174, -11.14], [-5.748, 1.361, -9.803], [-4.164, 4.954, -9.748], [-9.598, 1.346, -9.741], [-11.601, 5.502, -9.659], [-13.44, 1.586, -9.643], [-7.692, 5.365, -9.641], [-1.822, 1.51, -9.572], [-15.312, 0.206, -9.306], [-5.77, 2.632, -7.76], [-9.64, 2.706, -7.782], [-11.51, 4.154, -7.714], [-7.682, 4.017, -7.726], [-3.883, 4.049, -7.634], [-13.412, 2.798, -7.656], [-1.935, 2.766, -7.634], [-15.364, 4.087, -7.6], [-13.436, 1.374, -5.777], [-9.606, 1.379, -5.805], [-5.799, 1.341, -5.783], [-1.932, 1.357, -5.756], [-11.514, 0.018, -5.764], [-7.706, -0.034, -5.797], [-3.87, 0.017, -5.757], [0.01, 0.031, -5.726], [-11.539, 4.08, -3.846], [-7.693, 4.08, -3.846], [-3.846, 4.08, -3.846], [0.0, 4.08, -3.846], [-9.616, 2.72, -3.846], [-5.77, 2.72, -3.846], [-1.923, 2.72, -3.846], [-13.462, 2.72, -3.846], [-9.616, 1.36, -1.923], [-5.77, 1.36, -1.923], [-1.923, 1.36, -1.923], [-13.462, 1.36, -1.923], [-7.693, 0.0, -1.923], [-3.846, 0.0, -1.923], [0.0, 0.0, -1.923], [-11.539, 0.0, -1.923], [-7.693, 4.08, 0.0], [-3.846, 4.08, 0.0], [0.0, 4.08, 0.0], [-11.539, 4.08, 0.0], [-5.77, 2.72, 0.0], [-1.923, 2.72, 0.0], [-13.462, 2.72, 0.0], [-9.616, 2.72, 0.0], [-5.77, 1.36, 1.923], [-1.923, 1.36, 1.923], [-13.462, 1.36, 1.923], [-9.616, 1.36, 1.923], [-3.846, 0.0, 1.923], [0.0, 0.0, 1.923], [-11.539, 0.0, 1.923], [-7.693, 0.0, 1.923], [-3.846, 4.08, 3.846], [0.0, 4.08, 3.846], [-11.539, 4.08, 3.846], [-7.693, 4.08, 3.846], [-1.923, 2.72, 3.846], [-13.462, 2.72, 3.846], [-9.616, 2.72, 3.846], [-5.77, 2.72, 3.846], [-1.937, 1.35, 5.758], [-13.45, 1.354, 5.764], [-9.607, 1.365, 5.789], [-5.787, 1.37, 5.796], [0.002, 0.01, 5.753], [-11.526, -0.003, 5.773], [-7.695, -0.013, 5.799], [-3.868, 0.001, 5.771], [-15.378, 4.054, 7.636], [-1.936, 2.739, 7.655], [-3.876, 4.076, 7.691], [-13.451, 2.715, 7.684], [-11.531, 4.079, 7.699], [-9.613, 2.713, 7.738], [-5.791, 2.706, 7.759], [-7.7, 4.094, 7.764], [-1.904, 1.317, 9.514], [-15.38, 5.433, 9.519], [-3.847, 0.021, 9.603], [-13.481, 1.354, 9.601], [-11.565, 5.439, 9.622], [-9.634, 1.356, 9.685], [-5.768, 1.382, 9.734], [-7.696, 5.445, 9.725], [-15.373, 4.043, 11.382], [-3.777, 3.972, 11.411], [-1.87, 2.574, 11.476], [-11.698, 4.022, 11.5], [-13.539, 2.567, 11.604], [-9.704, 2.78, 11.594], [-7.723, 4.084, 11.672], [-5.789, 2.705, 11.73], [-3.417, 0.572, 12.803], [-1.816, 4.209, 13.326], [-15.005, 5.31, 13.375], [-12.181, 5.219, 13.452], [-1.344, 1.52, 13.547], [-7.068, 5.221, 13.669], [-4.746, 4.202, 13.681], [-13.642, 1.631, 13.738], [-5.412, 1.477, 13.695], [-9.756, 1.651, 13.658], [-3.307, 2.524, 14.45], [-15.375, 3.168, 14.534], [-6.498, 3.151, 14.951], [-8.052, 1.396, 15.081], [-13.621, 4.479, 15.184], [-11.002, 0.622, 15.202], [-3.085, 5.434, 15.836], [-9.075, 4.125, 15.785], [-13.261, 1.875, 16.384], [-15.32, 5.122, 17.662], [-1.71, 2.508, 17.721], [-6.749, 0.637, 17.64], [-5.011, 3.285, 17.677], [-12.003, 4.449, 17.757], [-10.015, 1.625, 17.736], [-3.38, 0.239, 19.378], [-13.68, 2.055, 19.483], [-8.458, 3.943, 19.316], [-3.356, 2.971, 20.178], [-13.674, 4.787, 20.049], [-8.49, 1.204, 20.069], [-5.881, 4.727, 20.169], [-0.881, 1.193, 20.26], [-11.059, 3.032, 20.08], [-5.932, 2.031, 20.841], [-0.827, 3.906, 20.903], [-11.068, 0.299, 20.87], [-4.247, 4.424, 22.58], [-14.539, 0.818, 22.562], [-9.36, 2.643, 22.496], [-2.52, 1.525, 22.61], [-12.761, 3.376, 22.5], [-7.61, 5.146, 22.528], [-0.848, 3.911, 24.21], [-11.046, 0.282, 24.124], [-5.933, 2.044, 24.179], [-0.846, 1.185, 25.018], [-11.08, 3.0, 24.804], [-5.9, 4.758, 24.931], [-3.371, 2.946, 25.065], [-13.639, 4.843, 24.929], [-8.509, 1.188, 24.922], [-3.395, 0.232, 25.832], [-13.651, 2.124, 25.631], [-8.505, 3.92, 25.738]]}}, {"contact_face": "(101)", "contact_strains_percent": [5.5, -0.9], "area_angstrom2": 62.8, "formula": "Pb21Rh16Si75", "electron_barrier_eV": 0.63, "hole_barrier_eV": 0.49, "interface_energy_J_per_m2": 0.02, "rough_electron_barriers_at_the_semiconductors_upper_and_lower_faces_from_the_field_in_its_middle_eV": [0.74, 0.52], "depth_of_the_deepest_atom_whose_bonding_differs_from_the_bulks_angstrom": 3.8, "k_mesh": [4, 4, 1], "largest_force_eV_per_angstrom": 0.054, "relaxation_settled": true, "thickest_mixed_layer_angstrom": 3.8, "contact_atoms": 37, "contact_atoms_over_3.6_angstrom_from_the_semiconductors": 15, "structure_from_the_learned_potential": {"lattice_angstrom": [[3.846, 5.44, 0.0], [-7.693, 5.44, 0.0], [0.869, -1.871, 36.708]], "species": ["Pb", "Pb", "Rh", "Pb", "Pb", "Pb", "Pb", "Rh", "Si", "Si", "Si", "Si", "Rh", "Rh", "Rh", "Si", "Rh", "Si", "Si", "Si", "Si", "Si", "Si", "Si", "Si", "Si", "Si", "Si", "Si", "Si", "Si", "Si", "Si", "Si", "Si", "Si", "Si", "Si", "Si", "Si", "Si", "Si", "Si", "Si", "Si", "Si", "Si", "Si", "Si", "Si", "Si", "Si", "Si", "Si", "Si", "Si", "Si", "Si", "Si", "Si", "Si", "Si", "Si", "Si", "Si", "Si", "Si", "Si", "Si", "Si", "Si", "Si", "Si", "Si", "Si", "Si", "Si", "Si", "Si", "Si", "Rh", "Si", "Si", "Si", "Si", "Rh", "Si", "Rh", "Si", "Pb", "Rh", "Pb", "Pb", "Si", "Pb", "Pb", "Rh", "Rh", "Pb", "Pb", "Pb", "Pb", "Rh", "Rh", "Pb", "Pb", "Pb", "Pb", "Rh", "Rh", "Pb", "Pb"], "cartesian_positions_angstrom": [[2.839, 5.076, -15.586], [-3.207, 5.124, -15.595], [-0.483, 5.792, -15.232], [0.171, 2.958, -15.051], [-2.064, 8.144, -14.496], [-2.619, 2.185, -13.747], [-5.53, 6.493, -13.404], [1.41, 4.911, -13.154], [-0.986, 5.366, -13.05], [-3.857, 10.342, -12.588], [-3.168, 7.024, -11.817], [0.146, 3.796, -11.438], [-2.117, 9.055, -11.272], [-5.027, 8.53, -11.382], [-2.078, 5.1, -10.955], [-3.639, 3.294, -11.442], [0.083, 1.488, -11.025], [1.961, 5.554, -10.942], [-1.791, 2.61, -10.122], [-3.681, 10.17, -9.908], [-1.508, 7.228, -9.825], [-5.62, 7.008, -9.704], [0.028, 5.445, -9.572], [-4.288, 5.064, -9.775], [-1.931, 2.852, -7.756], [-5.763, 8.146, -7.652], [-1.93, 8.071, -7.649], [-3.82, 9.466, -7.668], [0.04, 4.126, -7.631], [-3.927, 4.076, -7.658], [-1.924, 6.747, -5.738], [-5.774, 6.799, -5.744], [-1.902, 1.4, -5.842], [-3.871, 5.441, -5.757], [0.004, 0.01, -5.788], [0.037, 5.469, -5.733], [-3.846, 4.08, -3.846], [-3.846, 9.519, -3.846], [0.0, 4.08, -3.846], [-1.923, 8.159, -3.846], [1.923, 2.72, -3.846], [-1.923, 2.72, -3.846], [-1.923, 6.8, -1.923], [-5.77, 6.8, -1.923], [-1.923, 1.36, -1.923], [-3.846, 5.44, -1.923], [0.0, 0.0, -1.923], [0.0, 5.44, -1.923], [-3.846, 4.08, 0.0], [-3.846, 9.519, 0.0], [0.0, 4.08, 0.0], [-1.923, 8.159, 0.0], [1.923, 2.72, 0.0], [-1.923, 2.72, 0.0], [-1.923, 6.8, 1.923], [-5.77, 6.8, 1.923], [-1.923, 1.36, 1.923], [-3.846, 5.44, 1.923], [0.0, 0.0, 1.923], [0.0, 5.44, 1.923], [-3.846, 4.08, 3.846], [-3.846, 9.519, 3.846], [0.0, 4.08, 3.846], [-1.923, 8.159, 3.846], [1.923, 2.72, 3.846], [-1.923, 2.72, 3.846], [-1.932, 6.792, 5.797], [-5.754, 6.823, 5.782], [-1.947, 1.379, 5.8], [-3.872, 5.416, 5.742], [0.013, 0.036, 5.753], [-0.012, 5.436, 5.777], [-3.761, 9.56, 7.664], [0.013, 4.07, 7.694], [-5.699, 8.198, 7.711], [-3.779, 4.318, 7.812], [-1.931, 2.719, 7.769], [-2.038, 7.943, 7.889], [-3.686, 6.396, 8.876], [-7.516, 5.509, 9.523], [-0.096, 8.033, 9.357], [2.005, 6.675, 9.707], [0.158, 5.129, 9.78], [-5.907, 7.209, 9.887], [-1.703, 6.51, 10.316], [-3.916, 6.442, 11.192], [-4.082, 4.149, 11.125], [0.824, 3.473, 11.343], [-1.32, 2.742, 11.434], [-3.785, 9.279, 11.674], [-1.327, 7.85, 12.18], [-6.189, 6.633, 12.916], [0.077, 5.49, 13.087], [-2.979, 2.87, 13.126], [-3.06, 5.647, 13.894], [2.983, 4.846, 14.607], [1.484, 7.136, 15.017], [-4.766, 7.553, 15.192], [-1.77, 8.289, 15.058], [0.161, 2.712, 15.401], [-5.683, 5.531, 16.725], [-0.075, 5.608, 16.639], [-2.811, 6.369, 16.986], [-0.808, 0.719, 17.252], [-4.468, 8.776, 17.632], [-2.657, 3.455, 17.218], [0.386, 2.598, 18.882], [-1.382, 7.906, 18.891], [-2.833, 10.368, 19.258], [-1.24, 5.008, 19.153], [1.56, 5.791, 19.59], [-3.972, 5.776, 19.597]]}, "structure_relaxed_in_r2scan": {"lattice_angstrom": [[3.846, 5.44, 0.0], [-7.693, 5.44, 0.0], [0.874, -1.906, 36.667]], "species": ["Pb", "Pb", "Rh", "Pb", "Pb", "Pb", "Pb", "Rh", "Si", "Si", "Si", "Si", "Rh", "Rh", "Rh", "Si", "Rh", "Si", "Si", "Si", "Si", "Si", "Si", "Si", "Si", "Si", "Si", "Si", "Si", "Si", "Si", "Si", "Si", "Si", "Si", "Si", "Si", "Si", "Si", "Si", "Si", "Si", "Si", "Si", "Si", "Si", "Si", "Si", "Si", "Si", "Si", "Si", "Si", "Si", "Si", "Si", "Si", "Si", "Si", "Si", "Si", "Si", "Si", "Si", "Si", "Si", "Si", "Si", "Si", "Si", "Si", "Si", "Si", "Si", "Si", "Si", "Si", "Si", "Si", "Si", "Rh", "Si", "Si", "Si", "Si", "Rh", "Si", "Rh", "Si", "Pb", "Rh", "Pb", "Pb", "Si", "Pb", "Pb", "Rh", "Rh", "Pb", "Pb", "Pb", "Pb", "Rh", "Rh", "Pb", "Pb", "Pb", "Pb", "Rh", "Rh", "Pb", "Pb"], "cartesian_positions_angstrom": [[2.915, 5.05, -15.545], [-3.141, 5.124, -15.578], [-0.444, 5.914, -15.188], [0.148, 3.009, -15.159], [-2.048, 8.22, -14.638], [-2.55, 2.168, -13.714], [-5.522, 6.663, -13.486], [1.469, 4.878, -13.162], [-0.953, 5.334, -13.068], [-3.794, 10.347, -12.583], [-3.126, 7.075, -11.9], [0.108, 3.798, -11.471], [-2.089, 9.059, -11.235], [-5.019, 8.544, -11.34], [-2.055, 5.139, -10.972], [-3.63, 3.358, -11.48], [0.089, 1.499, -10.982], [1.971, 5.533, -10.953], [-1.868, 2.534, -10.151], [-3.647, 10.182, -9.876], [-1.572, 7.219, -9.784], [-5.592, 6.983, -9.696], [0.017, 5.49, -9.582], [-4.211, 5.099, -9.727], [-1.947, 2.818, -7.777], [-5.776, 8.128, -7.652], [-1.949, 8.078, -7.616], [-3.84, 9.466, -7.644], [0.028, 4.12, -7.669], [-3.923, 4.067, -7.638], [-1.929, 6.739, -5.724], [-5.786, 6.795, -5.737], [-1.915, 1.389, -5.838], [-3.877, 5.44, -5.747], [-0.01, 0.007, -5.776], [0.026, 5.449, -5.747], [-3.846, 4.08, -3.846], [-3.846, 9.519, -3.846], [0.0, 4.08, -3.846], [-1.923, 8.159, -3.846], [1.923, 2.72, -3.846], [-1.923, 2.72, -3.846], [-1.923, 6.8, -1.923], [-5.77, 6.8, -1.923], [-1.923, 1.36, -1.923], [-3.846, 5.44, -1.923], [0.0, 0.0, -1.923], [0.0, 5.44, -1.923], [-3.846, 4.08, 0.0], [-3.846, 9.519, 0.0], [0.0, 4.08, 0.0], [-1.923, 8.159, 0.0], [1.923, 2.72, 0.0], [-1.923, 2.72, 0.0], [-1.923, 6.8, 1.923], [-5.77, 6.8, 1.923], [-1.923, 1.36, 1.923], [-3.846, 5.44, 1.923], [0.0, 0.0, 1.923], [0.0, 5.44, 1.923], [-3.846, 4.08, 3.846], [-3.846, 9.519, 3.846], [0.0, 4.08, 3.846], [-1.923, 8.159, 3.846], [1.923, 2.72, 3.846], [-1.923, 2.72, 3.846], [-1.94, 6.807, 5.794], [-5.756, 6.827, 5.78], [-1.966, 1.382, 5.792], [-3.868, 5.416, 5.737], [-0.003, 0.056, 5.741], [-0.03, 5.433, 5.788], [-3.761, 9.595, 7.647], [0.001, 4.068, 7.722], [-5.684, 8.209, 7.701], [-3.674, 4.39, 7.833], [-1.917, 2.7, 7.764], [-2.056, 7.981, 7.866], [-3.608, 6.47, 8.886], [-7.547, 5.531, 9.525], [-0.109, 8.061, 9.313], [1.967, 6.687, 9.714], [0.167, 5.077, 9.843], [-5.91, 7.211, 9.871], [-1.647, 6.499, 10.388], [-3.928, 6.47, 11.194], [-4.164, 4.201, 11.03], [0.92, 3.446, 11.379], [-1.217, 2.702, 11.468], [-3.752, 9.285, 11.687], [-1.275, 7.921, 12.197], [-6.188, 6.593, 12.933], [0.043, 5.464, 13.094], [-2.911, 2.798, 13.142], [-3.112, 5.581, 13.912], [2.942, 4.786, 14.664], [1.559, 7.098, 15.052], [-4.773, 7.507, 15.216], [-1.842, 8.262, 15.002], [0.174, 2.68, 15.38], [-5.66, 5.47, 16.728], [-0.078, 5.624, 16.625], [-2.811, 6.361, 16.931], [-0.645, 0.592, 17.278], [-4.457, 8.712, 17.675], [-2.619, 3.471, 17.186], [0.357, 2.665, 18.836], [-1.324, 7.873, 18.866], [-2.721, 10.228, 19.242], [-1.264, 5.042, 19.146], [1.568, 5.813, 19.537], [-3.944, 5.738, 19.549]]}}], "notes_on_the_results": {"notes": ["in all of its cells the two crystals have mixed, so the interface isn't abrupt: the barrier there is that of the mixed layer found, and not of the contact's own crystal and face, and the interface energy includes the heat of that reaction, as far as this thin cell and short search let it go", "the search could add or remove atoms at the chemical potentials given, as if from a reservoir, and the interface energy includes what that gained; had the two crystals been their only source, with pure elements left over, the same cells would give −0.05 J/m², or less if those elements reacted in turn"]}, "run_times": ["structure search with the learned potential PET-MAD, 3 runs (112 to 176 atoms): 492 to 589 s each on 16 vCPUs (AMD EPYC, Intel Xeon).", "r²SCAN relaxation in our DFT code, 2 runs (112 to 176 atoms): 76 to 814 s each on 16 vCPUs (AMD EPYC, Intel Xeon).", "r²SCAN single point in our DFT code (176 atoms): 874 s on 16 vCPUs (AMD EPYC).", "r²SCAN single point in our DFT code (112 atoms): 80 s on 16 vCPUs (AMD EPYC)."]}